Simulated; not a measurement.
{"formula": "GaCrSe3", "space_group": "Cmc2_1", "property": "relaxed structure and formation energy", "method": {"name": "r²SCAN+rVV10", "program": "dft", "known_error": "On layered crystals in our tests, it missed measured formation enthalpies by 0.08 eV per atom and volumes by 1.9% on average. Its competing phases and elements may have used any of our builds. Put on one zero, their energies agreed within 0.13 meV per atom in nine of ten, but about one magnetic run in fifty ended in another state."}, "notes": ["A learned potential took the relaxation's first steps, and DFT finished it. No distortion of lower symmetry was looked for, except any that an order of spins or orbitals brings, so the crystal may be unstable against one.", "The hull is built from a list of measured and predicted phases of these elements, in the same method. Most of those were relaxed by a learned potential and then loosely by DFT, which in a few left the potential's cell as it was.", "In our tests the cohesive energies of 22 transition metals missed by 0.4 eV per atom on average, and a compound carries its elements' errors in proportion.", "A label such as Se1 counts that element's sites, in the structure's order.", "Its gap is called direct or indirect in the zone of the magnetic cell, which is twice as large as the crystal's primitive cell and folds its bands.", "Without a U, the gap in r²SCAN+rVV10 of a compound with moments on an open d shell can be several times too narrow.", "r²SCAN+rVV10 can choose the wrong magnetic order, or give one to a crystal that really has none."], "caution": "Some of these results are doubtful; see the notes after them.", "values": {"formation_energy_eV_per_atom": -0.773, "energy_above_hull_meV_per_atom": 8, "cohesive_energy_eV_per_atom": 3.75, "band_gap_eV": 1.09, "gap_is_direct": false, "least_direct_gap_eV": 1.32, "density_g_per_cm3": 5.33, "volume_Å3_per_atom": 22.34, "magnetic_order": "antiferromagnetic", "kind_of_order_is_decided_in_this_method": true, "net_moment_μB_per_formula_unit": 0.0, "dimensions_of_bonding": 2, "is_polar": true, "nearest_neighbours_Å": {"Ga–Se": 2.36, "Cr–Se": 2.52}, "neighbours": {"Ga": "4 Se (1 at 2.36, 2 at 2.41 and 1 at 2.44 Å) [GaSe₄ tetrahedron, angles 98 to 128°]", "Cr": "6 Se (2 at 2.52, 1 at 2.57 and 3 at 2.58 Å) [CrSe₆ octahedron, angles 84 to 97°]", "Se1": "1 Ga at 2.36 Å and 2 Cr at 2.52 Å", "Se2": "1 Ga at 2.44 Å and 3 Cr (1 at 2.57 and 2 at 2.58 Å)", "Se3": "2 Ga at 2.41 Å and 1 Cr at 2.58 Å"}, "shortest_distances_of_other_pairs_Å": {"Ga–Cr": 3.41, "Ga–Ga": 3.77, "Cr–Cr": 3.77}, "lowest_mixture_of_other_formulas": [{"formula": "Cr2Se3", "space_group": "R-3", "share_of_atoms": 0.5, "formation_energy_eV_per_atom": -0.834, "structure_is_from": "the Materials Project"}, {"formula": "Ga2Se3", "space_group": "Cc", "share_of_atoms": 0.5, "formation_energy_eV_per_atom": -0.694, "structure_is_from": "the Materials Project"}], "energy_above_that_mixture_meV_per_atom": -9}, "measured": ["Measured on CrGaSe3 (Pnma): volume 23.41 Å³/atom (diffraction)."], "structure": {"cell": {"a": 3.768, "b": 19.269, "c": 6.153}, "sites": [["Ga", "4a", 0, 0.1202, 0], ["Cr", "4a", 0, 0.3289, 0.0662], ["Se", "4a", 0, 0.1071, 0.3806], ["Se", "4a", 0, 0.2279, 0.7922], ["Se", "4a", 0, 0.4343, 0.3252]], "relaxed_in": "r²SCAN+rVV10", "before_relaxation": {"source": "a calculated one from the Alexandria database", "space_group": "Cmc2_1", "cell": {"a": 3.805, "b": 20.407, "c": 6.213}, "sites": [["Ga", "4a", 0, 0.1264, 0], ["Cr", "4a", 0, 0.3244, 0.0635], ["Se", "4a", 0, 0.1137, 0.3827], ["Se", "4a", 0, 0.2289, 0.7903], ["Se", "4a", 0, 0.425, 0.3199]]}}, "notes_on_the_results": {"notes": ["Through its 4 Se, Ga shares edges with 2 Cr, and corners with 2 Ga (Ga–Se–Ga 103°) and 3 Cr. Through its 6 Se, Cr shares edges with 2 Ga and 2 Cr, and corners with 3 Ga and 4 Cr (Cr–Se–Cr 132°).", "The strongest bonds, judged by their lengths, form layers, and the shortest contact between those is Se–Se at 3.84 Å.", "The formation energy is relative to α-Ga, antiferromagnetic bcc Cr and trigonal Se.", "The crystal lies 8 meV per atom above another structure of this formula, a measured one (COD 1540345) in space group Pnma. That structure has a formation energy of −0.781 eV per atom and 23.6 Å³ per atom, and is listed with 20 atoms in its primitive cell. On its own mesh of k-points, that structure's gap is 1.4 eV in r²SCAN+rVV10 (a full calculation may find another magnetic order, and a gap that differs by about 1 eV).", "In its magnetic order, a distortion shifts atoms by up to 0.01 Å, which is averaged out in the structure that is given."]}, "run_times": {"relaxation_and_ground_state": ["The learned potential PET-OMat, first guess at the structure, which DFT may not use (10 atoms): 10 s on 4 vCPUs (AMD EPYC).", "r²SCAN+rVV10 single point, 6 runs (10 atoms): from 10 s (60 k-points, light settings) to 23 s (40 k-points, spin-polarised) on 4 vCPUs (AMD EPYC), summing to 1.8 min.", "r²SCAN+rVV10 single point, 7 runs (spin-polarised): from 11 s (20 atoms, 40 k-points, light settings) to 16 s (20 atoms, 30 k-points, light settings) on 16 vCPUs (AMD EPYC), summing to 94 s.", "r²SCAN+rVV10 relaxation, 5 runs (spin-polarised): from 16 s (10 atoms, 200 k-points, 2 steps) to 35 s (10 atoms, 135 k-points, 9 steps) on 16 vCPUs (AMD EPYC), summing to 2.2 min.", "r²SCAN+rVV10 single point with band energies, 3 runs (20 atoms, 80 k-points, spin-polarised): from 32 s (bands at 15 k-points) to 62 s (bands at 51 k-points) on 16 vCPUs (AMD EPYC), summing to 2.6 min.", "Together these used 1.8 vCPU-hours."]}}